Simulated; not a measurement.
{"formula": "La4RuBi2", "space_group": "I4/mmm", "property": "electric field gradients and quadrupole couplings", "method": {"name": "r²SCAN+rVV10", "program": "dft", "known_error": "In our tests on 74 crystals, 83 quadrupole couplings of various elements lay typically 10% from the measured ones, and within 25% four times in five, though small ones can be far off."}, "notes": ["The gradients are for atoms at rest. Vzz is the tensor's principal value of largest size. A coupling is the size of eQVzz/h, for the isotope's tabulated quadrupole moment Q (Stone, IAEA, INDC(NDS)-0833, 2021, and for Bi arXiv:2503.19488). A site's number counts its element's sites in the structure's order. The gradients are calculated with harder PAW data than usual, which can change the gradients at elements other than Bi by about a tenth.", "Spin–orbit coupling is left out, which can move the gradients at and beside Bi. In our tests it moved some heavy elements' by next to nothing, and Bi's in Bi₂Se₃ by over half."], "caution": "Some of these results are doubtful; see the notes after them.", "structure": {"cell": {"a": 5.169, "c": 17.611}, "sites": [["La", "4c", 0, 0.5, 0], ["La", "4e", 0, 0, 0.1719], ["Ru", "2a", 0, 0, 0], ["Bi", "4e", 0, 0, 0.3596]], "relaxed_in": "r²SCAN+rVV10", "starting_structure": "a calculated one from the Alexandria database"}, "values": {"sites": {"La1": {"Vzz_1e21_V_per_m2": 27.6, "asymmetry": 0.31, "isotope": "139La", "quadrupole_coupling_size_MHz": 138, "highest_NQR_line_MHz": 29.2}, "La2": {"Vzz_1e21_V_per_m2": -13.9, "asymmetry": 0.0, "isotope": "139La", "quadrupole_coupling_size_MHz": 69.4, "highest_NQR_line_MHz": 14.9}, "Ru": {"Vzz_1e21_V_per_m2": -15.9, "asymmetry": 0.0, "isotope": "101Ru", "quadrupole_coupling_size_MHz": 176, "highest_NQR_line_MHz": 52.9}, "Bi": {"Vzz_1e21_V_per_m2": -15.6, "asymmetry": 0.0, "Vzz_axis": "along c (towards a neighbouring La)", "isotope": "209Bi", "quadrupole_coupling_size_MHz": 159, "highest_NQR_line_MHz": 26.6}}}, "ground_state": {"method": "r²SCAN+rVV10", "program": "dft", "energy_above_hull_meV_per_atom": 99, "magnetic_order": "none"}, "notes_on_the_results": {"notes": ["By Löwdin's projections, Bi's p orbital along the axis of Vzz holds 1.30 electrons, and the two across it 1.30 each on average. These counts move charge from anions to cations, so they compare only between sites with like neighbours, and to about 0.03 electron. In our tests an imbalance of under 0.2 electron followed the gradient poorly.", "At La1, La2 and Ru, a coarser mesh of k-points may change the gradient by up to a quarter, or by 0.04 × 10²¹ V/m² where it is small."]}, "run_times": {"this_property": ["r²SCAN+rVV10 single point with electric field gradients, 2 runs (7 atoms, 800 eV cutoff): 46 s (800 k-points) and 73 s (1,728 k-points) on 16 vCPUs (Intel Xeon).", "r²SCAN+rVV10 single point (7 atoms, 392 k-points): 44 s on 4 vCPUs (Intel Xeon).", "Together these used 35 vCPU-minutes."]}}